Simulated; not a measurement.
{"material": "amorphous Al₀.₆Si₀.₄O₀.₆₈N₀.₆₈ on 4H-SiC", "family": "amorphous insulators on GaN and silicon carbide", "design": {"channel": "4H-SiC", "host": "Al", "guest": "Si", "share": 0.4, "nitrogen": 0.5}, "what": "one periodic stack of amorphous Al₀.₆Si₀.₄O₀.₆₈N₀.₆₈ and 4H-SiC(0001), with two interfaces", "formula": "Al31C120H24N41O39Si141", "method": "Quenched from the melt with the learned potential PET-MAD, and partly relaxed in r²SCAN with the channel's inner planes held. The barriers use this stack's line-up, HSE06 edges for the channel, and dielectric-dependent PBE0 edges for the vibrating glass. The channel is two mirrored halves, whose backs are capped with hydrogen and face each other across a gap.", "check_against_measurements": {"summary": "Barriers for holes were compared with 18 photoemission values from three groups, mostly of simple oxides on GaN. A change of insulator within one group's values was 0.63 eV off, against 1.03 eV for predicting no change, but among the metal oxides alone it was hardly better than predicting no change. Barriers for electrons failed the same check (1.6 eV off, no better than no change), and oxynitrides, the interface's own dipole and the other properties are unchecked.", "properties": {"barrier for holes": {"bar": "missed, with an error in a change of 0.63 eV, where 0.5 was allowed and predicting no change gives 1.03", "least_change_taken_as_resolved": "0.65 eV"}}, "failed": {"barrier for electrons": "an error in a change of 1.63 eV, against a bar of 0.50 and 1.60 for predicting no change"}}, "known_limit": "Against 12 measured cases on GaN and SiC, ten of this method's conduction edges were within about 0.8 eV, as often high as low. MgO's was about 3 eV too low, and that of an oxide of Al and Ti 1.5 eV too high. So a change in the barrier for electrons between insulators was no better than predicting none.", "caveats": ["By our own rule, a cell is partly crystallised if its cations' strongest Bragg peak is over half a perfect crystal's. Glassy ones have 0.15 to 0.4 of it, and some lie between.", "The hybrid's gaps of these glasses can miss those of real films by about 2 eV either way. Silica's is 9.9 eV against a measured 8.9 (Afanas'ev and Stesmans, 2000), and MgO's barriers on GaN are 2.3 eV for holes and 0.1 for electrons, against a measured 1.2 and 2.8 (Supardan and colleagues, 2019)."], "against_photoemission": "This very pair wasn't compared. In the check's Al₂O₃ on 4H-SiC, the insulator's conduction edge over the channel's valence edge is 0.82 eV below one group's measured value, and the barrier for holes is 0.71 eV above one group's measured value. Nitrogen moves the valence edge, and this design may miss by another amount.", "quench_ps": 13.8, "partly_crystallised": false, "strongest_bragg_peak_of_the_cations": 0.227, "barriers_ev": {"electrons": 0.769, "holes": 1.614}, "r2scan_gap_at_one_k_point_ev": 0.792, "largest_force_left_ev_angstrom": 0.115, "structure_from_learned_potential": {"lattice_angstrom": [[9.228, 5.328, 0.0], [-9.228, 5.328, 0.0], [0.0, 0.0, 44.729]], "sites_fractional": [["Si", 0.0045, 0.5067, 0.6108], ["Si", 0.1683, 0.8404, 0.614], ["Si", 0.9968, 0.0018, 0.6122], ["Si", 0.1692, 0.3398, 0.6131], ["Si", 0.3481, 0.6788, 0.6154], ["Si", 0.3292, 0.1669, 0.6155], ["Si", 0.4974, 0.5004, 0.6142], ["Si", 0.6703, 0.8493, 0.6138], ["Si", 0.5004, 0.0057, 0.6094], ["Si", 0.6673, 0.336, 0.6141], ["Si", 0.8339, 0.6679, 0.6149], ["Si", 0.8382, 0.1721, 0.6128], ["C", 0.1744, 0.6745, 0.6004], ["C", 0.3323, 0.0053, 0.5985], ["C", 0.1666, 0.1702, 0.5996], ["C", 0.3361, 0.5065, 0.5995], ["C", 0.5033, 0.8407, 0.5973], ["C", 0.4982, 0.3339, 0.6], ["C", 0.6666, 0.6719, 0.6012], ["C", 0.8368, 0.0068, 0.5976], ["C", 0.6702, 0.1719, 0.599], ["C", 0.8347, 0.5024, 0.5988], ["C", 0.9997, 0.8348, 0.5991], ["C", 0.0035, 0.3396, 0.598], ["Si", 0.1687, 0.6684, 0.5571], ["Si", 0.3323, 0.0011, 0.5564], ["Si", 0.167, 0.1674, 0.557], ["Si", 0.3341, 0.5016, 0.557], ["Si", 0.5003, 0.8337, 0.556], ["Si", 0.4992, 0.3332, 0.5573], ["Si", 0.6666, 0.6676, 0.5577], ["Si", 0.8338, 0.001, 0.5561], ["Si", 0.6677, 0.168, 0.5565], ["Si", 0.8332, 0.5003, 0.5566], ["Si", 0.9996, 0.833, 0.5569], ["Si", 0.0007, 0.3342, 0.5562], ["C", 0.1667, 0.5, 0.5424], ["C", 0.3333, 0.8333, 0.5424], ["C", 0.1667, 1.0, 0.5424], ["C", 0.3333, 0.3333, 0.5424], ["C", 0.5, 0.6667, 0.5424], ["C", 0.5, 0.1667, 0.5424], ["C", 0.6667, 0.5, 0.5424], ["C", 0.8333, 0.8333, 0.5424], ["C", 0.6667, 1.0, 0.5424], ["C", 0.8333, 0.3333, 0.5424], ["C", 0.0, 0.6667, 0.5424], ["C", 0.0, 0.1667, 0.5424], ["Si", 0.1667, 0.5, 0.5001], ["Si", 0.3333, 0.8333, 0.5001], ["Si", 0.1667, 1.0, 0.5001], ["Si", 0.3333, 0.3333, 0.5001], ["Si", 0.5, 0.6667, 0.5001], ["Si", 0.5, 0.1667, 0.5001], ["Si", 0.6667, 0.5, 0.5001], ["Si", 0.8333, 0.8333, 0.5001], ["Si", 0.6667, 1.0, 0.5001], ["Si", 0.8333, 0.3333, 0.5001], ["Si", 0.0, 0.6667, 0.5001], ["Si", 0.0, 0.1667, 0.5001], ["C", 0.1667, 0.6667, 0.486], ["C", 0.3333, 0.0, 0.486], ["C", 0.1667, 0.1667, 0.486], ["C", 0.3333, 0.5, 0.486], ["C", 0.5, 0.8333, 0.486], ["C", 0.5, 0.3333, 0.486], ["C", 0.6667, 0.6667, 0.486], ["C", 0.8333, 0.0, 0.486], ["C", 0.6667, 0.1667, 0.486], ["C", 0.8333, 0.5, 0.486], ["C", 0.0, 0.8333, 0.486], ["C", 0.0, 0.3333, 0.486], ["Si", 0.1667, 0.6667, 0.4438], ["Si", 0.3333, 0.0, 0.4438], ["Si", 0.1667, 0.1667, 0.4438], ["Si", 0.3333, 0.5, 0.4438], ["Si", 0.5, 0.8333, 0.4438], ["Si", 0.5, 0.3333, 0.4438], ["Si", 0.6667, 0.6667, 0.4438], ["Si", 0.8333, 0.0, 0.4438], ["Si", 0.6667, 0.1667, 0.4438], ["Si", 0.8333, 0.5, 0.4438], ["Si", 0.0, 0.8333, 0.4438], ["Si", 0.0, 0.3333, 0.4438], ["C", 1.0, 0.5, 0.4298], ["C", 0.1667, 0.8333, 0.4298], ["C", 0.0, 0.0, 0.4298], ["C", 0.1667, 0.3333, 0.4298], ["C", 0.3333, 0.6667, 0.4298], ["C", 0.3333, 0.1667, 0.4298], ["C", 0.5, 0.5, 0.4298], ["C", 0.6667, 0.8333, 0.4298], ["C", 0.5, 1.0, 0.4298], ["C", 0.6667, 0.3333, 0.4298], ["C", 0.8333, 0.6667, 0.4298], ["C", 0.8333, 0.1667, 0.4298], ["Si", 1.0, 0.5, 0.3875], ["Si", 0.1667, 0.8333, 0.3875], ["Si", 0.0, 0.0, 0.3875], ["Si", 0.1667, 0.3333, 0.3875], ["Si", 0.3333, 0.6667, 0.3875], ["Si", 0.3333, 0.1667, 0.3875], ["Si", 0.5, 0.5, 0.3875], ["Si", 0.6667, 0.8333, 0.3875], ["Si", 0.5, 1.0, 0.3875], ["Si", 0.6667, 0.3333, 0.3875], ["Si", 0.8333, 0.6667, 0.3875], ["Si", 0.8333, 0.1667, 0.3875], ["C", 0.1667, 0.6667, 0.3734], ["C", 0.3333, 0.0, 0.3734], ["C", 0.1667, 0.1667, 0.3734], ["C", 0.3333, 0.5, 0.3734], ["C", 0.5, 0.8333, 0.3734], ["C", 0.5, 0.3333, 0.3734], ["C", 0.6667, 0.6667, 0.3734], ["C", 0.8333, 0.0, 0.3734], ["C", 0.6667, 0.1667, 0.3734], ["C", 0.8333, 0.5, 0.3734], ["C", 0.0, 0.8333, 0.3734], ["C", 0.0, 0.3333, 0.3734], ["H", 0.1667, 0.6667, 0.3495], ["H", 0.3333, 0.0, 0.3495], ["H", 0.1667, 0.1667, 0.3495], ["H", 0.3333, 0.5, 0.3495], ["H", 0.5, 0.8333, 0.3495], ["H", 0.5, 0.3333, 0.3495], ["H", 0.6667, 0.6667, 0.3495], ["H", 0.8333, 0.0, 0.3495], ["H", 0.6667, 0.1667, 0.3495], ["H", 0.8333, 0.5, 0.3495], ["H", 0.0, 0.8333, 0.3495], ["H", 0.0, 0.3333, 0.3495], ["Si", 0.0022, 0.5037, 0.9994], ["Si", 0.1692, 0.838, 0.9981], ["Si", 0.9997, 0.0081, 1.0], ["Si", 0.1685, 0.3343, 0.9996], ["Si", 0.3349, 0.6763, 0.9978], ["Si", 0.339, 0.1745, 0.0003], ["Si", 0.5059, 0.5064, 0.999], ["Si", 0.6588, 0.8385, 0.9984], ["Si", 0.4996, 0.0045, 0.0012], ["Si", 0.6661, 0.3379, 0.9998], ["Si", 0.8359, 0.6712, 0.0078], ["Si", 0.8309, 0.1755, 0.0001], ["C", 0.1662, 0.6701, 0.0135], ["C", 0.3324, 0.0044, 0.014], ["C", 0.1679, 0.1692, 0.0144], ["C", 0.3364, 0.5055, 0.0116], ["C", 0.498, 0.8373, 0.0154], ["C", 0.5036, 0.3416, 0.0146], ["C", 0.6689, 0.6742, 0.0133], ["C", 0.831, 0.0051, 0.0123], ["C", 0.6656, 0.1725, 0.0149], ["C", 0.8349, 0.5032, 0.0145], ["C", 0.0018, 0.8407, 0.0134], ["C", 0.0023, 0.3372, 0.014], ["Si", 0.1673, 0.6673, 0.0557], ["Si", 0.3332, 0.0003, 0.056], ["Si", 0.1669, 0.1672, 0.0564], ["Si", 0.3336, 0.5009, 0.0552], ["Si", 0.4993, 0.8339, 0.0565], ["Si", 0.5005, 0.3344, 0.0564], ["Si", 0.666, 0.6678, 0.0568], ["Si", 0.8325, 0.0014, 0.0556], ["Si", 0.6661, 0.1674, 0.0565], ["Si", 0.8336, 0.4997, 0.0571], ["Si", 0.0013, 0.8354, 0.0568], ["Si", 0.0009, 0.3341, 0.0561], ["C", 0.1667, 0.5, 0.0702], ["C", 0.3333, 0.8333, 0.0702], ["C", 0.1667, 1.0, 0.0702], ["C", 0.3333, 0.3333, 0.0702], ["C", 0.5, 0.6667, 0.0702], ["C", 0.5, 0.1667, 0.0702], ["C", 0.6667, 0.5, 0.0702], ["C", 0.8333, 0.8333, 0.0702], ["C", 0.6667, 1.0, 0.0702], ["C", 0.8333, 0.3333, 0.0702], ["C", 0.0, 0.6667, 0.0702], ["C", 0.0, 0.1667, 0.0702], ["Si", 0.1667, 0.5, 0.1126], ["Si", 0.3333, 0.8333, 0.1126], ["Si", 0.1667, 1.0, 0.1126], ["Si", 0.3333, 0.3333, 0.1126], ["Si", 0.5, 0.6667, 0.1126], ["Si", 0.5, 0.1667, 0.1126], ["Si", 0.6667, 0.5, 0.1126], ["Si", 0.8333, 0.8333, 0.1126], ["Si", 0.6667, 1.0, 0.1126], ["Si", 0.8333, 0.3333, 0.1126], ["Si", 0.0, 0.6667, 0.1126], ["Si", 0.0, 0.1667, 0.1126], ["C", 0.1667, 0.6667, 0.1267], ["C", 0.3333, 0.0, 0.1267], ["C", 0.1667, 0.1667, 0.1267], ["C", 0.3333, 0.5, 0.1267], ["C", 0.5, 0.8333, 0.1267], ["C", 0.5, 0.3333, 0.1267], ["C", 0.6667, 0.6667, 0.1267], ["C", 0.8333, 0.0, 0.1267], ["C", 0.6667, 0.1667, 0.1267], ["C", 0.8333, 0.5, 0.1267], ["C", 0.0, 0.8333, 0.1267], ["C", 0.0, 0.3333, 0.1267], ["Si", 0.1667, 0.6667, 0.1689], ["Si", 0.3333, 0.0, 0.1689], ["Si", 0.1667, 0.1667, 0.1689], ["Si", 0.3333, 0.5, 0.1689], ["Si", 0.5, 0.8333, 0.1689], ["Si", 0.5, 0.3333, 0.1689], ["Si", 0.6667, 0.6667, 0.1689], ["Si", 0.8333, 0.0, 0.1689], ["Si", 0.6667, 0.1667, 0.1689], ["Si", 0.8333, 0.5, 0.1689], ["Si", 0.0, 0.8333, 0.1689], ["Si", 0.0, 0.3333, 0.1689], ["C", 1.0, 0.5, 0.1828], ["C", 0.1667, 0.8333, 0.1828], ["C", 0.0, 0.0, 0.1828], ["C", 0.1667, 0.3333, 0.1828], ["C", 0.3333, 0.6667, 0.1828], ["C", 0.3333, 0.1667, 0.1828], ["C", 0.5, 0.5, 0.1828], ["C", 0.6667, 0.8333, 0.1828], ["C", 0.5, 1.0, 0.1828], ["C", 0.6667, 0.3333, 0.1828], ["C", 0.8333, 0.6667, 0.1828], ["C", 0.8333, 0.1667, 0.1828], ["Si", 1.0, 0.5, 0.2252], ["Si", 0.1667, 0.8333, 0.2252], ["Si", 0.0, 0.0, 0.2252], ["Si", 0.1667, 0.3333, 0.2252], ["Si", 0.3333, 0.6667, 0.2252], ["Si", 0.3333, 0.1667, 0.2252], ["Si", 0.5, 0.5, 0.2252], ["Si", 0.6667, 0.8333, 0.2252], ["Si", 0.5, 1.0, 0.2252], ["Si", 0.6667, 0.3333, 0.2252], ["Si", 0.8333, 0.6667, 0.2252], ["Si", 0.8333, 0.1667, 0.2252], ["C", 0.1667, 0.6667, 0.2393], ["C", 0.3333, 0.0, 0.2393], ["C", 0.1667, 0.1667, 0.2393], ["C", 0.3333, 0.5, 0.2393], ["C", 0.5, 0.8333, 0.2393], ["C", 0.5, 0.3333, 0.2393], ["C", 0.6667, 0.6667, 0.2393], ["C", 0.8333, 0.0, 0.2393], ["C", 0.6667, 0.1667, 0.2393], ["C", 0.8333, 0.5, 0.2393], ["C", 0.0, 0.8333, 0.2393], ["C", 0.0, 0.3333, 0.2393], ["H", 0.1667, 0.6667, 0.2632], ["H", 0.3333, 0.0, 0.2632], ["H", 0.1667, 0.1667, 0.2632], ["H", 0.3333, 0.5, 0.2632], ["H", 0.5, 0.8333, 0.2632], ["H", 0.5, 0.3333, 0.2632], ["H", 0.6667, 0.6667, 0.2632], ["H", 0.8333, 0.0, 0.2632], ["H", 0.6667, 0.1667, 0.2632], ["H", 0.8333, 0.5, 0.2632], ["H", 0.0, 0.8333, 0.2632], ["H", 0.0, 0.3333, 0.2632], ["Al", 0.5101, 0.339, 0.945], ["O", 0.9618, 0.8499, 0.6956], ["Al", 0.6086, 0.6249, 0.8754], ["O", 0.2684, 0.3905, 0.8884], ["Al", 0.4524, 0.438, 0.7725], ["O", 0.5373, 0.5131, 0.962], ["N", 0.5122, 0.9007, 0.9097], ["N", 0.6229, 0.7279, 0.6942], ["N", 0.7813, 0.1634, 0.8179], ["O", 0.342, 0.5213, 0.6984], ["N", 0.6345, 0.4829, 0.7085], ["Al", 0.1108, 0.9339, 0.9353], ["O", 0.2077, 0.2184, 0.7071], ["Al", 0.5735, 0.0369, 0.7261], ["N", 0.9338, 0.6779, 0.8069], ["O", 0.5889, 0.7683, 0.8582], ["O", 0.4693, 0.0327, 0.7677], ["Si", 0.9612, 0.2712, 0.8295], ["Al", 0.8026, 0.6003, 0.7763], ["Si", 0.0946, 0.832, 0.7935], ["N", 0.2246, 0.7921, 0.8042], ["Al", 0.7023, 0.0019, 0.7933], ["N", 0.7361, 0.4199, 0.8453], ["N", 0.7661, 0.8131, 0.9112], ["Si", 0.4864, 0.8542, 0.9468], ["N", 0.6206, 0.5429, 0.7983], ["Al", 0.3782, 0.8406, 0.7807], ["O", 0.0093, 0.0198, 0.9625], ["O", 0.6574, 0.0538, 0.69], ["O", 0.5022, 0.6056, 0.9063], ["N", 0.0182, 0.788, 0.9069], ["N", 0.485, 0.4847, 0.6541], ["N", 0.6833, 0.8986, 0.6503], ["N", 0.5111, 0.8033, 0.8014], ["O", 0.8262, 0.2027, 0.9642], ["N", 0.51, 0.3485, 0.9047], ["N", 1.0, 0.3441, 0.8657], ["O", 0.3239, 0.7449, 0.7465], ["O", 0.2911, 0.6271, 0.8474], ["Al", 0.672, 0.8989, 0.8931], ["O", 0.2809, 0.1833, 0.8605], ["N", 0.2723, 0.3576, 0.7883], ["O", 0.1707, 0.1102, 0.9208], ["Si", 0.1569, 0.4161, 0.7814], ["Al", 0.012, 0.6733, 0.6682], ["O", 0.2875, 0.1294, 0.769], ["N", 0.7876, 0.7319, 0.7457], ["N", 0.7947, 0.6711, 0.8652], ["O", 0.502, 0.9969, 0.965], ["Si", 0.6334, 0.633, 0.7235], ["O", 0.4878, 0.0006, 0.6465], ["Si", 0.0898, 0.1752, 0.9399], ["O", 0.2784, 0.902, 0.8854], ["Al", 0.3293, 0.5869, 0.7338], ["O", 0.813, 0.3223, 0.9113], ["N", 0.1682, 0.3506, 0.6518], ["N", 0.0557, 0.6546, 0.7079], ["O", 0.0179, 0.5098, 0.6499], ["Al", 0.0502, 0.2165, 0.7213], ["O", 0.2344, 0.9887, 0.7055], ["Si", 0.0222, 0.3616, 0.6631], ["Si", 0.46, 0.7693, 0.8384], ["N", 0.9886, 0.4955, 0.9609], ["Si", 0.8708, 0.6066, 0.8419], ["Al", 0.8389, 0.9554, 0.7466], ["Al", 0.615, 0.6814, 0.9363], ["Al", 0.2364, 0.8145, 0.7207], ["O", 0.9935, 0.2212, 0.9201], ["O", 0.6341, 0.2221, 0.7235], ["N", 0.8705, 0.2087, 0.6502], ["Al", 0.655, 0.326, 0.8877], ["Si", 0.4582, 0.9774, 0.882], ["N", 0.6186, 0.819, 0.9616], ["Si", 0.8969, 0.2322, 0.8935], ["Si", 0.4523, 0.1726, 0.7779], ["N", 0.5173, 0.2402, 0.8119], ["N", 0.3056, 0.1476, 0.6551], ["O", 0.6882, 0.0033, 0.7521], ["Si", 0.3742, 0.3278, 0.8799], ["N", 0.4005, 0.7107, 0.653], ["O", 0.4614, 0.9123, 0.8488], ["N", 0.9624, 0.3201, 0.7006], ["Al", 0.1904, 0.4915, 0.8784], ["Al", 0.168, 0.048, 0.7369], ["O", 0.0459, 0.1745, 0.8234], ["N", 0.6774, 0.348, 0.9614], ["Si", 0.6687, 0.3797, 0.7322], ["Al", 0.3517, 0.0003, 0.6717], ["Al", 0.1511, 0.6591, 0.9457], ["O", 0.1601, 0.6243, 0.9041], ["N", 0.1533, 0.8285, 0.9607], ["Al", 0.2992, 0.3127, 0.6726], ["O", 0.0428, 0.6507, 0.8562], ["N", 0.8332, 0.4823, 0.7496], ["Al", 0.1416, 0.151, 0.7894], ["O", 0.5244, 0.326, 0.7568], ["N", 0.5685, 0.1508, 0.8726], ["Si", 0.5855, 0.414, 0.8259], ["N", 0.0596, 0.4327, 0.8089], ["O", 0.9752, 0.9636, 0.8698], ["N", 0.1382, 0.4532, 0.7464], ["N", 0.1011, 0.8535, 0.7546], ["Al", 0.6489, 0.2061, 0.835], ["O", 0.7826, 0.8933, 0.7876], ["O", 0.4946, 0.4513, 0.8526], ["N", 0.3306, 0.6991, 0.9598], ["Al", 0.9541, 0.7406, 0.727], ["Al", 0.8123, 0.8733, 0.6768], ["Si", 0.4664, 0.6191, 0.6732], ["N", 0.1661, 0.8479, 0.653], ["Al", 0.1089, 0.0729, 0.8464], ["Al", 0.6626, 0.492, 0.6676], ["O", 0.7833, 0.0763, 0.8822], ["Al", 0.1132, 0.9792, 0.6718], ["O", 0.6615, 0.3426, 0.6504], ["O", 0.9808, 0.9886, 0.6491], ["Si", 0.8295, 0.1411, 0.6854], ["Si", 0.829, 0.3471, 0.9491], ["Si", 0.8924, 0.8151, 0.8885], ["Si", 0.5321, 0.8955, 0.6687], ["Al", 0.9884, 0.4772, 0.7282], ["O", 0.3626, 0.1993, 0.9648], ["N", 0.883, 0.0389, 0.7046], ["O", 0.1665, 0.3103, 0.9633], ["N", 0.0323, 0.0993, 0.7548], ["Al", 0.1395, 0.6218, 0.8236], ["N", 0.4986, 0.6016, 0.7508], ["O", 0.1143, 0.9853, 0.8112], ["N", 0.8348, 0.6502, 0.6531], ["Al", 0.6209, 0.7198, 0.7841], ["N", 0.4155, 0.904, 0.6992], ["Si", 0.1282, 0.7483, 0.8877]]}, "structure_after_r2scan": {"lattice_angstrom": [[9.228, 5.328, 0.0], [-9.228, 5.328, 0.0], [0.0, 0.0, 44.729]], "sites_fractional": [["Si", 0.0015, 0.5002, 0.6114], ["Si", 0.166, 0.8348, 0.6142], ["Si", 0.9965, 0.9965, 0.6124], ["Si", 0.1666, 0.3347, 0.6123], ["Si", 0.3455, 0.6714, 0.6148], ["Si", 0.3295, 0.1611, 0.6151], ["Si", 0.4956, 0.4944, 0.6129], ["Si", 0.6691, 0.8423, 0.6132], ["Si", 0.4987, 0.9993, 0.6092], ["Si", 0.6663, 0.3311, 0.6132], ["Si", 0.8301, 0.6635, 0.614], ["Si", 0.8359, 0.1659, 0.6119], ["C", 0.1717, 0.6686, 0.6008], ["C", 0.3312, 0.9993, 0.5984], ["C", 0.1658, 0.1654, 0.5996], ["C", 0.3341, 0.5009, 0.5989], ["C", 0.5017, 0.8352, 0.5973], ["C", 0.4976, 0.3291, 0.5994], ["C", 0.664, 0.6667, 0.6003], ["C", 0.836, 0.0011, 0.5976], ["C", 0.6678, 0.1664, 0.5987], ["C", 0.8338, 0.4991, 0.5988], ["C", 0.9981, 0.8303, 0.599], ["C", 0.0008, 0.3347, 0.5977], ["Si", 0.1682, 0.6674, 0.5573], ["Si", 0.3321, 0.0, 0.5564], ["Si", 0.1667, 0.1664, 0.557], ["Si", 0.3337, 0.5008, 0.5567], ["Si", 0.5001, 0.8329, 0.5559], ["Si", 0.4989, 0.332, 0.557], ["Si", 0.6662, 0.6668, 0.5573], ["Si", 0.8339, 0.0, 0.5561], ["Si", 0.6672, 0.167, 0.5563], ["Si", 0.8334, 0.5, 0.5566], ["Si", 0.9994, 0.8324, 0.5568], ["Si", 0.0003, 0.3337, 0.556], ["C", 0.1667, 0.5, 0.5424], ["C", 0.3333, 0.8333, 0.5424], ["C", 0.1667, 1.0, 0.5424], ["C", 0.3333, 0.3333, 0.5424], ["C", 0.5, 0.6667, 0.5424], ["C", 0.5, 0.1667, 0.5424], ["C", 0.6667, 0.5, 0.5424], ["C", 0.8333, 0.8333, 0.5424], ["C", 0.6667, 1.0, 0.5424], ["C", 0.8333, 0.3333, 0.5424], ["C", 0.0, 0.6667, 0.5424], ["C", 0.0, 0.1667, 0.5424], ["Si", 0.1667, 0.5, 0.5001], ["Si", 0.3333, 0.8333, 0.5001], ["Si", 0.1667, 1.0, 0.5001], ["Si", 0.3333, 0.3333, 0.5001], ["Si", 0.5, 0.6667, 0.5001], ["Si", 0.5, 0.1667, 0.5001], ["Si", 0.6667, 0.5, 0.5001], ["Si", 0.8333, 0.8333, 0.5001], ["Si", 0.6667, 1.0, 0.5001], ["Si", 0.8333, 0.3333, 0.5001], ["Si", 0.0, 0.6667, 0.5001], ["Si", 0.0, 0.1667, 0.5001], ["C", 0.1667, 0.6667, 0.486], ["C", 0.3333, 0.0, 0.486], ["C", 0.1667, 0.1667, 0.486], ["C", 0.3333, 0.5, 0.486], ["C", 0.5, 0.8333, 0.486], ["C", 0.5, 0.3333, 0.486], ["C", 0.6667, 0.6667, 0.486], ["C", 0.8333, 0.0, 0.486], ["C", 0.6667, 0.1667, 0.486], ["C", 0.8333, 0.5, 0.486], ["C", 0.0, 0.8333, 0.486], ["C", 0.0, 0.3333, 0.486], ["Si", 0.1667, 0.6667, 0.4438], ["Si", 0.3333, 0.0, 0.4438], ["Si", 0.1667, 0.1667, 0.4438], ["Si", 0.3333, 0.5, 0.4438], ["Si", 0.5, 0.8333, 0.4438], ["Si", 0.5, 0.3333, 0.4438], ["Si", 0.6667, 0.6667, 0.4438], ["Si", 0.8333, 0.0, 0.4438], ["Si", 0.6667, 0.1667, 0.4438], ["Si", 0.8333, 0.5, 0.4438], ["Si", 0.0, 0.8333, 0.4438], ["Si", 0.0, 0.3333, 0.4438], ["C", 1.0, 0.5, 0.4298], ["C", 0.1667, 0.8333, 0.4298], ["C", 0.0, 0.0, 0.4298], ["C", 0.1667, 0.3333, 0.4298], ["C", 0.3333, 0.6667, 0.4298], ["C", 0.3333, 0.1667, 0.4298], ["C", 0.5, 0.5, 0.4298], ["C", 0.6667, 0.8333, 0.4298], ["C", 0.5, 1.0, 0.4298], ["C", 0.6667, 0.3333, 0.4298], ["C", 0.8333, 0.6667, 0.4298], ["C", 0.8333, 0.1667, 0.4298], ["Si", 1.0, 0.5, 0.3875], ["Si", 0.1667, 0.8333, 0.3875], ["Si", 0.0, 0.0, 0.3875], ["Si", 0.1667, 0.3333, 0.3875], ["Si", 0.3333, 0.6667, 0.3875], ["Si", 0.3333, 0.1667, 0.3875], ["Si", 0.5, 0.5, 0.3875], ["Si", 0.6667, 0.8333, 0.3875], ["Si", 0.5, 1.0, 0.3875], ["Si", 0.6667, 0.3333, 0.3875], ["Si", 0.8333, 0.6667, 0.3875], ["Si", 0.8333, 0.1667, 0.3875], ["C", 0.1667, 0.6667, 0.3734], ["C", 0.3333, 0.0, 0.3734], ["C", 0.1667, 0.1667, 0.3734], ["C", 0.3333, 0.5, 0.3734], ["C", 0.5, 0.8333, 0.3734], ["C", 0.5, 0.3333, 0.3734], ["C", 0.6667, 0.6667, 0.3734], ["C", 0.8333, 0.0, 0.3734], ["C", 0.6667, 0.1667, 0.3734], ["C", 0.8333, 0.5, 0.3734], ["C", 0.0, 0.8333, 0.3734], ["C", 0.0, 0.3333, 0.3734], ["H", 0.1667, 0.6667, 0.3495], ["H", 0.3333, 0.0, 0.3495], ["H", 0.1667, 0.1667, 0.3495], ["H", 0.3333, 0.5, 0.3495], ["H", 0.5, 0.8333, 0.3495], ["H", 0.5, 0.3333, 0.3495], ["H", 0.6667, 0.6667, 0.3495], ["H", 0.8333, 0.0, 0.3495], ["H", 0.6667, 0.1667, 0.3495], ["H", 0.8333, 0.5, 0.3495], ["H", 0.0, 0.8333, 0.3495], ["H", 0.0, 0.3333, 0.3495], ["Si", 0.9998, 0.4974, 0.9991], ["Si", 0.1667, 0.832, 0.9978], ["Si", 0.9983, 0.0027, 0.0004], ["Si", 0.1668, 0.3282, 0.9992], ["Si", 0.3327, 0.67, 0.9978], ["Si", 0.3373, 0.1692, 0.0001], ["Si", 0.5049, 0.5004, 0.999], ["Si", 0.657, 0.8324, 0.9985], ["Si", 0.4985, 0.999, 0.0004], ["Si", 0.665, 0.3324, 0.9995], ["Si", 0.8346, 0.6671, 0.0076], ["Si", 0.83, 0.1694, 0.0002], ["C", 0.1644, 0.6648, 0.0134], ["C", 0.3317, 0.9996, 0.0135], ["C", 0.1671, 0.1647, 0.0144], ["C", 0.335, 0.5002, 0.0113], ["C", 0.4966, 0.8328, 0.0152], ["C", 0.5024, 0.3361, 0.0145], ["C", 0.6674, 0.6692, 0.0135], ["C", 0.8296, 1.0, 0.0124], ["C", 0.6644, 0.1671, 0.0146], ["C", 0.8335, 0.499, 0.0142], ["C", 0.0008, 0.8363, 0.0136], ["C", 0.0014, 0.3323, 0.0138], ["Si", 0.1669, 0.6663, 0.0556], ["Si", 0.3331, 0.9994, 0.0557], ["Si", 0.1668, 0.1665, 0.0563], ["Si", 0.3333, 0.4997, 0.0551], ["Si", 0.4991, 0.8334, 0.0563], ["Si", 0.5003, 0.3334, 0.0563], ["Si", 0.6661, 0.6672, 0.0568], ["Si", 0.832, 0.0004, 0.0556], ["Si", 0.6655, 0.1663, 0.0563], ["Si", 0.8334, 0.4992, 0.057], ["Si", 0.001, 0.8345, 0.0569], ["Si", 0.001, 0.3334, 0.056], ["C", 0.1667, 0.5, 0.0702], ["C", 0.3333, 0.8333, 0.0702], ["C", 0.1667, 1.0, 0.0702], ["C", 0.3333, 0.3333, 0.0702], ["C", 0.5, 0.6667, 0.0702], ["C", 0.5, 0.1667, 0.0702], ["C", 0.6667, 0.5, 0.0702], ["C", 0.8333, 0.8333, 0.0702], ["C", 0.6667, 1.0, 0.0702], ["C", 0.8333, 0.3333, 0.0702], ["C", 0.0, 0.6667, 0.0702], ["C", 0.0, 0.1667, 0.0702], ["Si", 0.1667, 0.5, 0.1126], ["Si", 0.3333, 0.8333, 0.1126], ["Si", 0.1667, 1.0, 0.1126], ["Si", 0.3333, 0.3333, 0.1126], ["Si", 0.5, 0.6667, 0.1126], ["Si", 0.5, 0.1667, 0.1126], ["Si", 0.6667, 0.5, 0.1126], ["Si", 0.8333, 0.8333, 0.1126], ["Si", 0.6667, 1.0, 0.1126], ["Si", 0.8333, 0.3333, 0.1126], ["Si", 0.0, 0.6667, 0.1126], ["Si", 0.0, 0.1667, 0.1126], ["C", 0.1667, 0.6667, 0.1267], ["C", 0.3333, 0.0, 0.1267], ["C", 0.1667, 0.1667, 0.1267], ["C", 0.3333, 0.5, 0.1267], ["C", 0.5, 0.8333, 0.1267], ["C", 0.5, 0.3333, 0.1267], ["C", 0.6667, 0.6667, 0.1267], ["C", 0.8333, 0.0, 0.1267], ["C", 0.6667, 0.1667, 0.1267], ["C", 0.8333, 0.5, 0.1267], ["C", 0.0, 0.8333, 0.1267], ["C", 0.0, 0.3333, 0.1267], ["Si", 0.1667, 0.6667, 0.1689], ["Si", 0.3333, 0.0, 0.1689], ["Si", 0.1667, 0.1667, 0.1689], ["Si", 0.3333, 0.5, 0.1689], ["Si", 0.5, 0.8333, 0.1689], ["Si", 0.5, 0.3333, 0.1689], ["Si", 0.6667, 0.6667, 0.1689], ["Si", 0.8333, 0.0, 0.1689], ["Si", 0.6667, 0.1667, 0.1689], ["Si", 0.8333, 0.5, 0.1689], ["Si", 0.0, 0.8333, 0.1689], ["Si", 0.0, 0.3333, 0.1689], ["C", 1.0, 0.5, 0.1828], ["C", 0.1667, 0.8333, 0.1828], ["C", 0.0, 0.0, 0.1828], ["C", 0.1667, 0.3333, 0.1828], ["C", 0.3333, 0.6667, 0.1828], ["C", 0.3333, 0.1667, 0.1828], ["C", 0.5, 0.5, 0.1828], ["C", 0.6667, 0.8333, 0.1828], ["C", 0.5, 1.0, 0.1828], ["C", 0.6667, 0.3333, 0.1828], ["C", 0.8333, 0.6667, 0.1828], ["C", 0.8333, 0.1667, 0.1828], ["Si", 1.0, 0.5, 0.2252], ["Si", 0.1667, 0.8333, 0.2252], ["Si", 0.0, 0.0, 0.2252], ["Si", 0.1667, 0.3333, 0.2252], ["Si", 0.3333, 0.6667, 0.2252], ["Si", 0.3333, 0.1667, 0.2252], ["Si", 0.5, 0.5, 0.2252], ["Si", 0.6667, 0.8333, 0.2252], ["Si", 0.5, 1.0, 0.2252], ["Si", 0.6667, 0.3333, 0.2252], ["Si", 0.8333, 0.6667, 0.2252], ["Si", 0.8333, 0.1667, 0.2252], ["C", 0.1667, 0.6667, 0.2393], ["C", 0.3333, 0.0, 0.2393], ["C", 0.1667, 0.1667, 0.2393], ["C", 0.3333, 0.5, 0.2393], ["C", 0.5, 0.8333, 0.2393], ["C", 0.5, 0.3333, 0.2393], ["C", 0.6667, 0.6667, 0.2393], ["C", 0.8333, 0.0, 0.2393], ["C", 0.6667, 0.1667, 0.2393], ["C", 0.8333, 0.5, 0.2393], ["C", 0.0, 0.8333, 0.2393], ["C", 0.0, 0.3333, 0.2393], ["H", 0.1667, 0.6667, 0.2632], ["H", 0.3333, 0.0, 0.2632], ["H", 0.1667, 0.1667, 0.2632], ["H", 0.3333, 0.5, 0.2632], ["H", 0.5, 0.8333, 0.2632], ["H", 0.5, 0.3333, 0.2632], ["H", 0.6667, 0.6667, 0.2632], ["H", 0.8333, 0.0, 0.2632], ["H", 0.6667, 0.1667, 0.2632], ["H", 0.8333, 0.5, 0.2632], ["H", 0.0, 0.8333, 0.2632], ["H", 0.0, 0.3333, 0.2632], ["Al", 0.508, 0.3284, 0.9448], ["O", 0.9639, 0.8231, 0.6957], ["Al", 0.5947, 0.5883, 0.875], ["O", 0.2673, 0.371, 0.8881], ["Al", 0.4442, 0.4099, 0.772], ["O", 0.5401, 0.5038, 0.9621], ["N", 0.5094, 0.8783, 0.9092], ["N", 0.6154, 0.7034, 0.694], ["N", 0.7742, 0.1363, 0.8172], ["O", 0.3371, 0.4934, 0.6977], ["N", 0.6282, 0.4589, 0.7078], ["Al", 0.0989, 0.915, 0.9348], ["O", 0.1804, 0.1766, 0.7004], ["Al", 0.5694, 0.0134, 0.7258], ["N", 0.9223, 0.6515, 0.8077], ["O", 0.583, 0.7373, 0.8579], ["O", 0.4604, 0.0037, 0.7669], ["Si", 0.9536, 0.2436, 0.8292], ["Al", 0.7947, 0.5756, 0.7765], ["Si", 0.0856, 0.8016, 0.7944], ["N", 0.2159, 0.7613, 0.8042], ["Al", 0.6951, 0.9732, 0.7931], ["N", 0.7274, 0.3918, 0.8447], ["N", 0.7733, 0.8021, 0.9131], ["Si", 0.4843, 0.8413, 0.9467], ["N", 0.6115, 0.5137, 0.7977], ["Al", 0.3687, 0.8112, 0.7801], ["O", 0.0047, 0.0092, 0.9629], ["O", 0.6531, 0.0346, 0.6897], ["O", 0.5068, 0.5898, 0.9071], ["N", 0.0169, 0.7682, 0.9062], ["N", 0.4805, 0.4723, 0.6526], ["N", 0.6814, 0.8838, 0.6505], ["N", 0.5012, 0.7721, 0.8009], ["O", 0.8249, 0.1924, 0.964], ["N", 0.5024, 0.3248, 0.9041], ["N", 0.9938, 0.3193, 0.8653], ["O", 0.3206, 0.7209, 0.7452], ["O", 0.2851, 0.6013, 0.8475], ["Al", 0.67, 0.8745, 0.8934], ["O", 0.2686, 0.1546, 0.8602], ["N", 0.2632, 0.3281, 0.787], ["O", 0.1627, 0.0922, 0.9205], ["Si", 0.1507, 0.3908, 0.7808], ["Al", 0.004, 0.6817, 0.6699], ["O", 0.2797, 0.1001, 0.7687], ["N", 0.7797, 0.7064, 0.7452], ["N", 0.7834, 0.6371, 0.8673], ["O", 0.5012, 0.987, 0.9641], ["Si", 0.6256, 0.6079, 0.7231], ["O", 0.484, 0.9864, 0.6464], ["Si", 0.0861, 0.161, 0.9403], ["O", 0.2754, 0.8746, 0.8832], ["Al", 0.323, 0.5603, 0.7331], ["O", 0.8072, 0.3022, 0.911], ["N", 0.1641, 0.3441, 0.6508], ["N", 0.0516, 0.6314, 0.707], ["O", 0.0066, 0.4946, 0.6501], ["Al", 0.0348, 0.1764, 0.7192], ["O", 0.2346, 0.9696, 0.7071], ["Si", 0.015, 0.3475, 0.6629], ["Si", 0.4552, 0.7414, 0.8382], ["N", 0.9853, 0.4845, 0.9604], ["Si", 0.8608, 0.5783, 0.8428], ["Al", 0.8288, 0.9239, 0.7456], ["Al", 0.6184, 0.6703, 0.937], ["Al", 0.234, 0.7897, 0.719], ["O", 0.9906, 0.2059, 0.9199], ["O", 0.634, 0.1999, 0.7244], ["N", 0.8662, 0.1937, 0.6495], ["Al", 0.6466, 0.3004, 0.8875], ["Si", 0.4553, 0.953, 0.8813], ["N", 0.6152, 0.8061, 0.9617], ["Si", 0.8904, 0.2098, 0.8934], ["Si", 0.4451, 0.1445, 0.777], ["N", 0.5115, 0.2125, 0.8109], ["N", 0.31, 0.141, 0.6546], ["O", 0.6804, 0.9744, 0.7518], ["Si", 0.364, 0.2978, 0.8798], ["N", 0.4, 0.6973, 0.6527], ["O", 0.4651, 0.8888, 0.8483], ["N", 0.957, 0.2925, 0.7003], ["Al", 0.1827, 0.4664, 0.8789], ["Al", 0.1534, 0.0026, 0.739], ["O", 0.0373, 0.146, 0.8227], ["N", 0.676, 0.3382, 0.9608], ["Si", 0.6634, 0.3566, 0.7317], ["Al", 0.3462, 0.9847, 0.6714], ["Al", 0.1474, 0.6479, 0.9456], ["O", 0.1554, 0.6023, 0.904], ["N", 0.1464, 0.816, 0.9603], ["Al", 0.2936, 0.3029, 0.671], ["O", 0.0348, 0.6239, 0.8562], ["N", 0.8299, 0.4659, 0.7483], ["Al", 0.1336, 0.1236, 0.7888], ["O", 0.5161, 0.2989, 0.7559], ["N", 0.5613, 0.1266, 0.8719], ["Si", 0.5776, 0.3847, 0.8252], ["N", 0.0523, 0.4045, 0.8084], ["O", 0.9604, 0.9268, 0.8672], ["N", 0.1341, 0.4331, 0.7463], ["N", 0.0887, 0.8181, 0.7556], ["Al", 0.6422, 0.1792, 0.8345], ["O", 0.7737, 0.8639, 0.7873], ["O", 0.4839, 0.4197, 0.8517], ["N", 0.3269, 0.6903, 0.9597], ["Al", 0.9446, 0.7056, 0.7278], ["Al", 0.8076, 0.8404, 0.6748], ["Si", 0.4603, 0.6012, 0.6727], ["N", 0.1631, 0.8441, 0.6531], ["Al", 0.0977, 0.0427, 0.8456], ["Al", 0.6557, 0.4801, 0.6668], ["O", 0.7798, 0.0526, 0.8822], ["Al", 0.1196, 0.9917, 0.6743], ["O", 0.6632, 0.3375, 0.6495], ["O", 0.9809, 0.9776, 0.6495], ["Si", 0.8235, 0.1116, 0.6833], ["Si", 0.8266, 0.3348, 0.9488], ["Si", 0.8844, 0.7878, 0.8888], ["Si", 0.5286, 0.8801, 0.6682], ["Al", 0.9843, 0.4525, 0.7271], ["O", 0.3595, 0.1923, 0.9644], ["N", 0.8716, 0.0066, 0.7034], ["O", 0.1634, 0.2997, 0.9628], ["N", 0.0257, 0.0685, 0.7536], ["Al", 0.1317, 0.5922, 0.8239], ["N", 0.4908, 0.5742, 0.7504], ["O", 0.1078, 0.9578, 0.8108], ["N", 0.8229, 0.6511, 0.653], ["Al", 0.6121, 0.6913, 0.7838], ["N", 0.4114, 0.8844, 0.6983], ["Si", 0.1239, 0.7251, 0.8871]]}, "definitions": "The barrier for holes is the channel's valence edge less the insulator's, and that for electrons is the insulator's conduction edge less the channel's. By our own rule, the glass's valence edge passes over one filled level for every 20 anions, which in oxides usually puts it 0.2 to 0.7 eV under the highest, and with nitrogen can put it further. Its conduction edge passes over up to as many empty levels that are spread over fewer than ten atoms.", "run_times": ["r²SCAN and HSE06 on the channel's crystal (8 atoms): 8 s on 16 vCPUs (Intel Xeon).", "melt, quench and vibrations of the glass with PET-MAD, 6 runs (130 atoms): 3,363 to 4,250 s each on 4 vCPUs (AMD EPYC).", "r²SCAN relaxation of the glass in the DFT code, 6 runs (130 atoms): 141 to 482 s each on 16 vCPUs (AMD EPYC, Intel Xeon).", "levels of the glass in the DFT code, once with HSE06 and twice with dielectric-dependent PBE0, 6 runs (130 atoms): 267 to 592 s each on 16 vCPUs (Intel Xeon).", "melt and quench of the insulator on the channel with PET-MAD, 10 runs (300 atoms): 1,216 to 1,930 s each on 16 vCPUs (AMD EPYC, Intel Xeon).", "r²SCAN relaxation of the stack in the DFT code, 10 runs (396 atoms): 212 to 589 s each on 16 vCPUs (Intel Xeon)."]}